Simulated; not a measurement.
{"formula": "YNiF6", "space_group": "P-1", "property": "relaxed structure and formation energy", "method": {"name": "r²SCAN+U (U = 2.4 eV on Ni)", "program": "dft", "known_error": "On oxides and halides with a U in our tests, it missed measured formation enthalpies by 0.03 eV per atom and volumes by 1% on average. Its competing phases and elements may have used any of our builds. Put on one zero, their energies agreed within 0.13 meV per atom in nine of ten, but about one magnetic run in fifty ended in another state."}, "notes": ["A learned potential took the relaxation's first steps, and DFT finished it. No distortion of lower symmetry was looked for, except any that an order of spins or orbitals brings, so the crystal may be unstable against one.", "The hull is built from a list of measured and predicted phases of these elements, in the same method. Most of those were relaxed by a learned potential and then loosely by DFT, which in a few left the potential's cell as it was.", "The energies of the metals with a U, and of O₂, F₂ and Cl₂, each have a shift that is fitted to measured formation enthalpies.", "In our tests on fluorides of Cr and Co, the method favoured the metal's higher valence by about 0.2 eV per metal atom, which bears on the energy above the hull.", "A label such as F1 counts that element's sites, in the structure's order.", "The formation energy is relative to hcp Y (ferromagnetic in r²SCAN, unlike the real metal; the moments lower that metal by about 40 meV per Y atom), Ni's fitted energy and F₂'s fitted energy.", "Our list of phases has no other structure of this formula, so none was compared.", "In our tests on five chlorides and bromides, the gap in r²SCAN with a U was up to 1.5 eV too narrow. We have tested no fluoride, whose gap may be several eV too narrow.", "r²SCAN+U can choose the wrong magnetic order, or give one to a crystal that really has none.", "With a U, an order of the d orbitals can distort a crystal far more than it really does."], "caution": "Some of these results are doubtful; see the notes after them.", "values": {"formation_energy_eV_per_atom": -3.101, "energy_above_hull_meV_per_atom": 74, "band_gap_eV": 1.12, "gap_is_direct": false, "least_direct_gap_eV": 1.25, "density_g_per_cm3": 4.02, "volume_Å3_per_atom": 13.51, "magnetic_order": "ferromagnetic", "kind_of_order_is_decided_in_this_method": false, "net_moment_μB_per_formula_unit": 1.0, "dimensions_of_bonding": 3, "is_polar": false, "nearest_neighbours_Å": {"Ni–F": 1.78, "Y–F": 2.16}, "neighbours": {"Y": "6 F (2 at 2.16, 2 at 2.18 and 2 at 2.23 Å) [YF₆ octahedron]", "Ni": "6 F (2 at 1.78, 2 at 1.89 and 2 at 1.93 Å) [NiF₆ octahedron]", "F1": "1 Ni at 1.93 Å and 1 Y at 2.16 Å", "F2": "1 Ni at 1.78 Å and 1 Y at 2.23 Å", "F3": "1 Ni at 1.89 Å and 1 Y at 2.18 Å"}, "shortest_distances_of_other_pairs_Å": {"Y–Ni": 3.73}, "lowest_mixture_of_other_formulas": [{"formula": "NiF3", "space_group": "R-3", "share_of_atoms": 0.5, "formation_energy_eV_per_atom": -1.849, "structure_is_from": "the Materials Project"}, {"formula": "YF3", "space_group": "Pnma", "share_of_atoms": 0.5, "formation_energy_eV_per_atom": -4.502, "structure_is_from": "the Materials Project"}], "energy_above_that_mixture_meV_per_atom": 74}, "structure": {"cell": {"a": 5.025, "b": 5.156, "c": 5.437, "alpha": 64.11, "beta": 65.35, "gamma": 62.34}, "sites": [["Y", "1a", 0, 0, 0], ["Ni", "1h", 0.5, 0.5, 0.5], ["F", "2i", 0.1335, 0.7272, 0.7323], ["F", "2i", 0.2779, 0.58, 0.2751], ["F", "2i", 0.4046, 0.1395, 0.7367]], "relaxed_in": "r²SCAN+U (U = 2.4 eV on Ni)", "before_relaxation": {"source": "a calculated one from the Alexandria database", "space_group": "Fm-3m", "cell": {"a": 8.185}, "sites": [["Y", "4a", 0, 0, 0], ["Ni", "4b", 0.5, 0.5, 0.5], ["F", "24e", 0.2671, 0, 0]]}}, "notes_on_the_results": {"notes": ["The crystal's relaxation began in space group Fm-3m with 8 atoms in the primitive cell, and didn't keep that symmetry.", "Through its 6 F, Y shares corners with 6 Ni. Through its 6 F, Ni shares corners with 6 Y.", "The magnetic order is undecided, since the lowest states are too close to rank with confidence.", "The gap depends on the order: in r²SCAN+U and on the same k-points, another state, with opposed spins and no net moment, has a gap that is 0.24 eV wider.", "Occupations of the d shells' natural orbitals, out of 1 for each spin, with U = 2.4 eV on Ni: Ni, majority 1.00 × 3, 0.99, 0.44 and minority 1.00 × 3, 0.29, 0.20.", "The electrons with a U may settle in several states, and this is the lowest that a search found in this cell. The orbitals with a U have less symmetry than the starting structure, and the atoms were free to follow.", "The band gap is indirect, from the zone-boundary point k = (0, 0, 0.5) to Γ. Both edges of the gap belong to the majority spin. The least direct gap within one spin lies at a point near k = (0.21, 0.45, 0.25). Here k is in the reciprocal axes of the conventional cell."]}, "run_times": {"relaxation_and_ground_state": ["The learned potential PET-OMat, first guess at the structure, which DFT may not use (8 atoms): 8 s on 4 vCPUs (AMD EPYC).", "r²SCAN+U single point, 4 runs (8 atoms, 4×4×4 k-mesh, spin-polarised): 7 to 14 s each on 4 vCPUs (AMD EPYC), summing to 42 s.", "r²SCAN+U search for the lowest filling of the orbitals, 7 runs (spin-polarised, light settings): from 27 s to 1.8 min (both of those: 8 atoms, 3×3×3 k-mesh) on 4 vCPUs (AMD EPYC), summing to 7.7 min.", "r²SCAN+U single point, 39 runs: from 7 s (8 atoms, 4×4×4 k-mesh, spin-polarised) to 48 s (16 atoms, 108 k-points, spin-polarised, light settings) on 4 vCPUs (AMD EPYC), summing to 9.5 min.", "r²SCAN+U single point, 24 runs (spin-polarised): from 8 s (16 atoms, 75 k-points, light settings) to 43 s (16 atoms, 210 k-points) on 16 vCPUs (AMD EPYC), summing to 7.7 min.", "r²SCAN+U relaxation, 4 runs (8 atoms, 4×4×4 k-mesh, spin-polarised): from 12 s (3 steps) to 16 s (5 steps) on 4 vCPUs (AMD EPYC), summing to 58 s.", "r²SCAN+U relaxation, 9 runs (spin-polarised): from 11 s (8 atoms, 150 k-points, 2 steps) to 91 s (16 atoms, 64 k-points, 20 steps) on 16 vCPUs (AMD EPYC), summing to 5.3 min.", "r²SCAN+U single point with band energies, 3 runs (8 atoms, 392 k-points, spin-polarised): from 14 s (bands at 43 k-points) to 18 s (bands at 263 k-points) on 16 vCPUs (AMD EPYC), summing to 47 s.", "Together these used 4.9 vCPU-hours."]}}